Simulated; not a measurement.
{"formula": "NiRhTe4", "space_group": "P2/m", "property": "Bader charges", "method": {"name": "r²SCAN+rVV10, with Bader's analysis of the density", "program": "our DFT code", "known_error": "In our tests on over 100 crystals, our DFT code's and VASP's mean charges of an element differed by 0.01 e in the median, and by about 0.3 e at most, in perchlorates, where our DFT code's match a calculation with all the electrons."}, "notes": ["A Bader charge is not an oxidation state: in a salt it's usually smaller, and in an alloy it also counts how the atoms share the space.", "Our own script averages the atoms' charges, and gives any maximum of the density on a bond between two like atoms of a non-metal or metalloid to those atoms.", "Electrons between the atoms, as in an electride, count as an atom's unless the density has a maximum there.", "The values leave out spin–orbit coupling."], "structure": {"cell": {"a": 5.296, "b": 3.915, "c": 6.767, "beta": 89.79}, "sites": [["Ni", "1a", 0, 0, 0], ["Rh", "1f", 0, 0.5, 0.5], ["Te", "2m", 0.2566, 0, 0.6687], ["Te", "2n", 0.2392, 0.5, 0.1592]], "relaxed_in": "r²SCAN+rVV10", "starting_structure": "a calculated one from the Alexandria database"}, "values": {"mean_charges_e": {"Ni": 0.07, "Rh": -0.21, "Te": 0.04}, "mean_basin_volumes_Å3": {"Ni": 12.8, "Rh": 17.6, "Te": 27.5}}, "ground_state": {"method": "r²SCAN+rVV10", "program": "our DFT code", "energy_above_hull_meV_per_atom": 4, "magnetic_order": "none"}, "run_times": {"this_property": ["Our DFT code, r²SCAN+rVV10 single point with Bader charges (6 atoms, 630 k-points): 9 s on 16 vCPUs (AMD EPYC)."]}}